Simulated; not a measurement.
{"material": "amorphous SiO₂/largely crystalline HfO₂ with an oxide layer of 75% Nb and 25% Ge", "family": "dipole layers between amorphous silica and largely crystalline hafnia", "design": {"dopant": "Ge", "codopant": "Nb", "share": 75}, "added_cations_1e14_per_cm2": {"Ge": 1.81, "Nb": 5.44}, "method": "Learned potentials made this structure. NEP89 quenched the two films, and PET-MAD relaxed them, and then, with every mass set to 25 u, melted the middle of the stack at 5000 K, held it at 3200 K for 4.5 ps, cooled it to 1400 K in 9 ps and then to 100 K, and relaxed it. r²SCAN at 500 eV (PAW, Γ point, dipole correction) then relaxed it for up to 12 steps, towards 0.12 eV/Å. Atoms tagged 0 stayed where the potentials put them, and those tagged 2 moved as one body. The undoped stacks' and crystalline oxides' values were calculated beforehand in the DFT code, with the same PAW files. A threshold shift is the vacuum step of a blank, which is the same stack with a layer of HfO₂, less this stack's.", "check_against_measurements": "This method missed its check: for six elements, differences between mean shifts were 0.32 V off, where 0.25 was allowed and predicting no change gives 0.44. That supports a large change's direction, and not its size. The other quantities are unchecked. No measured shift was compared for Ge. No measured shift was compared for Nb.", "limits": "There is no silicon channel, gate metal or fixed charge, and the layer was put at the interface by hand. The potentials have no explicit long-range electrostatics. PET-MAD's energies favour large dipoles more than r²SCAN's do, so it probably exaggerates differences between layers. The slab's free faces can set its gap. The melt's height is fixed by an assumed volume for each oxide, which the added thickness mostly repeats.", "note": "This is one small glass. Its step scatters from glass to glass by 0.6 to 1.2 V, depending on the layer, so only the mean of many is a prediction. A state's shares are as the DFT code divides it among the atoms, and another division would give other shares.", "zero_of_the_shifts": "The blank only adds HfO₂ to HfO₂, which should shift nothing, yet its vacuum step lies 0.26 ± 0.05 V from that of the stack with no layer, for an unknown cause. So the zero of these shifts is unsure by about that much, and those from the blank were mostly more negative than the measured ones. This layer's mean shift is negative from the blank and positive from the stack with no layer, so the calculation doesn't show which way it moves a threshold.", "threshold_shift_of_all_cells_V": {"mean": -0.16, "standard_error": 0.061, "cells": 126, "mean_from_the_stack_with_no_layer": 0.1}, "r2SCAN": {"vacuum_step_hafnia_less_silica_eV": -0.777, "slab_gap_eV": 3.097, "highest_filled_state_shares": {"O": 0.94, "Si": 0.0, "Hf": 0.05, "Nb": 0.0, "Ge": 0.01}, "lowest_empty_state_shares": {"O": 0.32, "Si": 0.01, "Hf": 0.08, "Nb": 0.6, "Ge": 0.0}, "threshold_shift_V": 0.323, "largest_force_left_eV_per_angstrom": 0.071, "dopants": {"Ge": {"effective_coordination_number": 3.97, "oxygen_bond_angstrom": 1.733, "share_of_its_oxygens_on_Si": 0.62, "share_of_its_oxygens_on_Hf": 0.38}, "Nb": {"effective_coordination_number": 4.52, "oxygen_bond_angstrom": 1.92, "share_of_its_oxygens_on_Si": 0.36, "share_of_its_oxygens_on_Hf": 0.64}}, "Si_O_Si_bridges": 40, "oxygens_on_one_Si": 16, "O_O_bonds": 0}, "structure_from_the_learned_potentials": {"cell_angstrom": [10.5, 10.5, 30.0], "elements": "O O Si Si Si O O O Si O O Si O O Si O Si O Si Si O O O O O Si O Si O O O O Si O Si Si O O Si O O O O Si O O O O O O Si O O Si O O O O O O Si O Si O Si Si O O O Si Si O O O O O O O Hf O O Hf O Hf O Hf Hf O Hf O Hf Hf O O Hf O O O Hf O O O O O O Hf O O Hf O O Hf O O Hf O Hf O Hf O Hf Hf Hf O Hf O Hf O O O Hf O O O O O O O O O Hf O O Hf O Nb O O O O Nb O O O O O O O Nb O Nb O O Nb O Ge O O Nb Ge O", "tags": "111000111001100110111010000111100000001000100111101011110011111010111000221111211121221112211211222122211221112111112111122122111212121122111112111111111111111111111111111", "positions_angstrom": [[6.456, 5.68, 13.029], [9.328, 0.947, 10.593], [9.479, 4.117, 12.248], [5.177, 0.056, 6.975], [10.236, 8.836, 7.36], [8.065, 0.122, 8.674], [1.528, 1.861, 10.47], [3.864, 0.558, 10.372], [8.023, 1.544, 11.422], [1.141, 4.42, 7.754], [4.697, 5.555, 5.794], [1.448, 8.471, 11.291], [9.098, 6.201, 15.848], [2.021, 5.082, 5.389], [1.091, 3.98, 6.188], [9.788, 5.244, 11.163], [0.893, 9.934, 13.95], [6.965, 6.523, 6.937], [9.028, 10.025, 9.813], [4.719, 4.169, 9.424], [0.93, 6.287, 9.37], [5.476, 10.496, 8.538], [8.639, 6.735, 9.392], [4.266, 1.364, 6.575], [8.49, 2.088, 6.945], [3.159, 6.142, 5.92], [2.283, 10.496, 5.604], [5.268, 1.09, 9.74], [0.383, 3.378, 12.662], [1.754, 9.727, 10.344], [5.434, 4.767, 10.738], [9.384, 10.019, 6.565], [2.674, 8.983, 6.118], [4.204, 9.258, 6.695], [2.622, 1.268, 6.588], [8.585, 3.684, 6.601], [8.774, 4.814, 7.782], [2.877, 6.382, 7.507], [2.355, 0.65, 9.765], [6.706, 0.15, 6.368], [2.934, 7.616, 5.236], [1.292, 8.655, 6.949], [7.194, 10.014, 14.884], [8.154, 0.487, 7.096], [1.854, 2.555, 6.009], [3.925, 5.431, 12.836], [3.172, 4.685, 9.461], [0.12, 0.943, 16.146], [5.434, 3.251, 12.855], [9.471, 7.399, 7.168], [4.317, 2.424, 13.679], [7.084, 4.106, 6.01], [5.882, 9.05, 12.554], [5.787, 0.304, 15.271], [6.585, 1.314, 10.651], [8.097, 7.6, 13.644], [10.009, 3.853, 5.755], [5.543, 4.683, 8.158], [0.773, 0.727, 13.024], [10.495, 7.787, 11.111], [10.043, 6.508, 10.21], [3.841, 3.308, 14.931], [3.248, 9.052, 15.698], [2.164, 1.002, 8.148], [5.351, 4.77, 12.342], [2.068, 5.464, 8.57], [1.486, 8.76, 12.928], [4.816, 2.577, 9.271], [4.981, 1.007, 14.052], [8.352, 6.4, 7.8], [6.032, 5.204, 6.684], [10.206, 9.215, 8.941], [9.378, 3.359, 23.12], [1.872, 10.219, 22.501], [10.031, 1.787, 21.29], [0.368, 1.073, 18.878], [7.505, 6.978, 19.386], [2.692, 8.594, 17.197], [3.315, 8.62, 22.949], [1.252, 3.49, 16.178], [1.954, 3.416, 18.972], [10.49, 4.892, 15.22], [9.957, 8.703, 24.764], [5.712, 3.553, 21.603], [1.903, 1.624, 24.426], [3.084, 1.583, 22.763], [8.09, 7.356, 17.46], [4.982, 5.68, 21.831], [6.774, 0.605, 18.51], [4.132, 3.401, 22.915], [8.69, 1.44, 22.915], [0.656, 0.12, 20.73], [0.163, 8.704, 20.36], [6.814, 4.775, 23.66], [5.951, 0.048, 21.803], [4.774, 0.224, 18.591], [9.769, 7.053, 22.878], [7.216, 7.766, 24.691], [5.94, 6.639, 23.739], [2.091, 9.985, 15.053], [9.883, 10.194, 22.624], [1.508, 3.575, 22.626], [1.984, 8.671, 24.579], [6.822, 2.086, 22.392], [1.958, 6.906, 18.994], [0.629, 6.946, 24.339], [1.726, 6.835, 22.641], [2.108, 1.826, 20.965], [5.943, 7.181, 20.677], [3.587, 4.798, 17.212], [1.896, 5.05, 24.649], [3.462, 1.708, 19.307], [9.918, 6.537, 18.493], [6.715, 7.018, 15.998], [8.934, 10.234, 16.1], [2.464, 10.34, 19.599], [8.723, 5.263, 22.88], [9.8, 3.525, 19.028], [0.752, 3.409, 20.61], [3.059, 2.284, 12.688], [0.957, 6.966, 20.786], [3.026, 5.196, 22.94], [0.515, 3.408, 24.32], [7.36, 0.351, 20.362], [8.386, 8.562, 23.286], [9.899, 1.442, 24.607], [3.732, 8.88, 19.172], [10.109, 5.292, 21.036], [8.575, 1.396, 17.375], [7.382, 10.356, 23.284], [3.426, 5.133, 19.144], [9.919, 5.233, 24.66], [4.593, 6.814, 19.187], [5.4, 8.411, 22.502], [7.452, 7.007, 22.201], [2.974, 8.175, 21.009], [3.945, 6.786, 24.001], [4.311, 0.043, 23.187], [6.643, 2.637, 18.513], [5.486, 9.058, 20.201], [8.61, 5.065, 19.498], [4.679, 1.502, 21.093], [7.489, 4.536, 21.049], [0.691, 10.292, 24.214], [1.182, 6.274, 16.261], [7.437, 3.25, 16.853], [2.274, 5.166, 20.893], [9.919, 8.632, 16.982], [2.613, 7.331, 11.387], [4.7, 9.722, 15.863], [2.704, 6.757, 13.234], [6.837, 4.216, 15.4], [1.258, 5.81, 13.746], [9.329, 3.498, 16.299], [3.193, 1.862, 17.293], [7.62, 4.966, 17.775], [7.936, 0.732, 12.795], [7.581, 9.37, 17.532], [0.068, 2.215, 17.465], [6.277, 1.418, 16.333], [7.495, 6.091, 14.592], [9.911, 9.562, 14.43], [8.254, 9.174, 10.957], [0.847, 7.465, 17.517], [4.533, 3.657, 19.872], [3.021, 3.353, 16.454], [3.358, 7.731, 14.722], [9.083, 4.789, 13.688], [7.559, 9.286, 12.804], [1.432, 2.074, 12.189], [8.349, 3.118, 11.678]]}, "structure_after_r2SCAN": {"cell_angstrom": [10.5, 10.5, 30.0], "elements": "O O Si Si Si O O O Si O O Si O O Si O Si O Si Si O O O O O Si O Si O O O O Si O Si Si O O Si O O O O Si O O O O O O Si O O Si O O O O O O Si O Si O Si Si O O O Si Si O O O O O O O Hf O O Hf O Hf O Hf Hf O Hf O Hf Hf O O Hf O O O Hf O O O O O O Hf O O Hf O O Hf O O Hf O Hf O Hf O Hf Hf Hf O Hf O Hf O O O Hf O O O O O O O O O Hf O O Hf O Nb O O O O Nb O O O O O O O Nb O Nb O O Nb O Ge O O Nb Ge O", "tags": "111000111001100110111010000111100000001000100111101011110011111010111000221111211121221112211211222122211221112111112111122122111212121122111112111111111111111111111111111", "positions_angstrom": [[6.589, 5.553, 13.021], [9.332, 0.917, 10.604], [9.535, 4.085, 12.268], [5.177, 0.056, 6.975], [10.236, 8.836, 7.36], [8.065, 0.122, 8.674], [1.545, 1.819, 10.489], [3.875, 0.539, 10.367], [8.032, 1.51, 11.443], [1.141, 4.42, 7.754], [4.697, 5.555, 5.794], [1.479, 8.431, 11.286], [9.214, 6.175, 15.846], [2.021, 5.082, 5.389], [1.091, 3.98, 6.188], [9.797, 5.208, 11.161], [0.974, 9.901, 13.961], [6.965, 6.523, 6.937], [9.021, 10.009, 9.812], [4.722, 4.169, 9.425], [0.93, 6.288, 9.366], [5.476, 10.496, 8.538], [8.649, 6.722, 9.395], [4.266, 1.364, 6.575], [8.49, 2.088, 6.945], [3.159, 6.142, 5.92], [2.283, 10.496, 5.604], [5.275, 1.09, 9.746], [0.454, 3.355, 12.647], [1.778, 9.687, 10.33], [5.447, 4.766, 10.733], [9.384, 10.019, 6.565], [2.674, 8.983, 6.118], [4.204, 9.258, 6.695], [2.622, 1.268, 6.588], [8.585, 3.684, 6.601], [8.774, 4.814, 7.782], [2.877, 6.382, 7.507], [2.366, 0.62, 9.762], [6.706, 0.15, 6.368], [2.934, 7.616, 5.236], [1.292, 8.655, 6.949], [7.273, 9.893, 14.844], [8.154, 0.487, 7.096], [1.854, 2.555, 6.009], [4.034, 5.465, 12.868], [3.172, 4.673, 9.451], [0.217, 0.932, 16.081], [5.424, 3.203, 12.808], [9.471, 7.399, 7.168], [4.356, 2.382, 13.696], [7.084, 4.106, 6.01], [5.881, 8.968, 12.545], [5.923, 0.262, 15.266], [6.597, 1.312, 10.652], [8.15, 7.536, 13.612], [10.009, 3.853, 5.755], [5.543, 4.683, 8.158], [0.752, 0.692, 13.042], [10.511, 7.764, 11.132], [10.049, 6.488, 10.223], [3.866, 3.323, 14.902], [3.354, 9.059, 15.698], [2.164, 1.002, 8.148], [5.41, 4.737, 12.34], [2.068, 5.464, 8.57], [1.558, 8.738, 12.921], [4.818, 2.574, 9.278], [5.083, 1.004, 14.099], [8.352, 6.4, 7.8], [6.032, 5.204, 6.684], [10.206, 9.215, 8.941], [9.689, 3.444, 23.131], [2.183, 10.304, 22.512], [10.359, 1.871, 21.29], [0.677, 1.104, 18.85], [7.722, 6.971, 19.387], [2.83, 8.641, 17.218], [3.626, 8.705, 22.961], [1.389, 3.519, 16.282], [2.339, 3.517, 19.054], [10.62, 4.896, 15.251], [10.268, 8.788, 24.776], [6.033, 3.651, 21.639], [2.214, 1.71, 24.437], [3.395, 1.668, 22.774], [8.241, 7.318, 17.446], [5.309, 5.781, 21.865], [7.042, 0.555, 18.585], [4.443, 3.486, 22.927], [9.0, 1.525, 22.927], [0.971, 0.194, 20.737], [0.503, 8.772, 20.307], [7.124, 4.861, 23.672], [6.262, 0.146, 21.846], [5.018, 0.286, 18.568], [10.08, 7.138, 22.89], [7.526, 7.851, 24.702], [6.251, 6.725, 23.751], [2.205, 9.992, 15.027], [10.194, 10.28, 22.636], [1.819, 3.66, 22.638], [2.295, 8.756, 24.591], [7.119, 2.157, 22.424], [2.137, 6.833, 18.971], [0.94, 7.031, 24.351], [2.037, 6.92, 22.652], [2.417, 1.916, 20.983], [6.202, 7.288, 20.69], [3.796, 4.879, 17.192], [2.206, 5.135, 24.66], [3.788, 1.832, 19.335], [10.076, 6.545, 18.449], [6.841, 6.958, 16.013], [9.025, 10.215, 16.084], [2.78, 10.449, 19.646], [9.034, 5.348, 22.892], [10.116, 3.568, 19.004], [1.072, 3.498, 20.621], [3.086, 2.135, 12.741], [1.279, 7.033, 20.809], [3.337, 5.281, 22.952], [0.826, 3.493, 24.332], [7.704, 0.405, 20.418], [8.696, 8.648, 23.297], [10.21, 1.528, 24.619], [4.033, 9.016, 19.151], [10.424, 5.369, 21.022], [8.782, 1.341, 17.5], [7.693, 10.441, 23.295], [3.711, 5.228, 19.14], [10.23, 5.319, 24.672], [4.839, 6.952, 19.191], [5.71, 8.496, 22.514], [7.758, 7.104, 22.199], [3.294, 8.257, 21.007], [4.256, 6.871, 24.012], [4.622, 0.129, 23.199], [6.765, 2.572, 18.494], [5.803, 9.184, 20.2], [8.899, 5.086, 19.495], [4.999, 1.6, 21.107], [7.833, 4.57, 21.089], [1.002, 10.378, 24.225], [1.286, 6.323, 16.26], [7.567, 3.224, 16.867], [2.616, 5.27, 20.932], [10.052, 8.642, 16.982], [2.637, 7.286, 11.365], [4.811, 9.718, 15.887], [2.779, 6.768, 13.23], [6.912, 4.196, 15.45], [1.359, 5.785, 13.755], [9.438, 3.443, 16.261], [3.494, 1.957, 17.323], [7.82, 4.916, 17.822], [7.932, 0.66, 12.79], [7.712, 9.335, 17.52], [0.193, 2.17, 17.44], [6.58, 1.341, 16.277], [7.598, 6.023, 14.592], [10.017, 9.478, 14.47], [8.242, 9.135, 10.929], [1.011, 7.506, 17.544], [4.877, 3.806, 19.903], [3.183, 3.426, 16.492], [3.438, 7.734, 14.728], [9.185, 4.764, 13.719], [7.558, 9.203, 12.788], [1.465, 2.012, 12.21], [8.391, 3.072, 11.745]]}, "run_times": ["melt and quench of 2 cells with the learned potential PET-MAD, 64 runs (171 atoms): 3,231 to 6,951 s each on 4 vCPUs (AMD EPYC).", "r²SCAN relaxation, 127 runs (171 atoms): 97 to 907 s each on 16 vCPUs (AMD EPYC, Intel Xeon).", "HSE06 single point, 4 runs (171 atoms): 388 to 1,281 s each on 16 vCPUs (AMD EPYC, Intel Xeon)."]}